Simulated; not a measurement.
{"material": "amorphous SiO₂/largely crystalline HfO₂ with an oxide layer of 75% Zr and 25% Sn", "family": "dipole layers between amorphous silica and largely crystalline hafnia", "design": {"dopant": "Zr", "codopant": "Sn", "share": 25}, "added_cations_1e14_per_cm2": {"Sn": 1.81, "Zr": 5.44}, "method": "Learned potentials made this structure. NEP89 quenched the two films, and PET-MAD relaxed them, and then, with every mass set to 25 u, melted the middle of the stack at 5000 K, held it at 3200 K for 4.5 ps, cooled it to 1400 K in 9 ps and then to 100 K, and relaxed it. r²SCAN at 500 eV (PAW, Γ point, dipole correction) then relaxed it for up to 12 steps, towards 0.12 eV/Å. Atoms tagged 0 stayed where the potentials put them, and those tagged 2 moved as one body. The undoped stacks' and crystalline oxides' values were calculated beforehand in the DFT code, with the same PAW files. A threshold shift is the vacuum step of a blank, which is the same stack with a layer of HfO₂, less this stack's.", "check_against_measurements": "This method missed its check: for six elements, differences between mean shifts were 0.32 V off, where 0.25 was allowed and predicting no change gives 0.44. That supports a large change's direction, and not its size. The other quantities are unchecked. No measured shift was compared for Sn. No measured shift was compared for Zr.", "limits": "There is no silicon channel, gate metal or fixed charge, and the layer was put at the interface by hand. The potentials have no explicit long-range electrostatics. PET-MAD's energies favour large dipoles more than r²SCAN's do, so it probably exaggerates differences between layers. The slab's free faces can set its gap. The melt's height is fixed by an assumed volume for each oxide, which the added thickness mostly repeats.", "note": "This is one small glass. Its step scatters from glass to glass by 0.6 to 1.2 V, depending on the layer, so only the mean of many is a prediction. A state's shares are as the DFT code divides it among the atoms, and another division would give other shares.", "zero_of_the_shifts": "The blank only adds HfO₂ to HfO₂, which should shift nothing, yet its vacuum step lies 0.26 ± 0.05 V from that of the stack with no layer, for an unknown cause. So the zero of these shifts is unsure by about that much, and those from the blank were mostly more negative than the measured ones. This layer's mean shift is negative from the blank and positive from the stack with no layer, so the calculation doesn't show which way it moves a threshold.", "threshold_shift_of_all_cells_V": {"mean": -0.15, "standard_error": 0.069, "cells": 124, "mean_from_the_stack_with_no_layer": 0.107}, "r2SCAN": {"vacuum_step_hafnia_less_silica_eV": -1.439, "slab_gap_eV": 3.187, "highest_filled_state_shares": {"O": 0.94, "Si": 0.0, "Hf": 0.05, "Zr": 0.01, "Sn": 0.0}, "lowest_empty_state_shares": {"O": 0.55, "Si": 0.04, "Hf": 0.03, "Zr": 0.03, "Sn": 0.35}, "threshold_shift_V": 0.088, "largest_force_left_eV_per_angstrom": 0.075, "dopants": {"Sn": {"effective_coordination_number": 4.58, "oxygen_bond_angstrom": 2.015, "share_of_its_oxygens_on_Si": 0.5, "share_of_its_oxygens_on_Hf": 0.5}, "Zr": {"effective_coordination_number": 5.16, "oxygen_bond_angstrom": 2.053, "share_of_its_oxygens_on_Si": 0.31, "share_of_its_oxygens_on_Hf": 0.66}}, "Si_O_Si_bridges": 41, "oxygens_on_one_Si": 14, "O_O_bonds": 0}, "structure_from_the_learned_potentials": {"cell_angstrom": [10.5, 10.5, 29.0], "elements": "O O O O Si O O Si O Si O Si O O O O O Si Si O O Si Si Si O Si O O O Si O O O Si Si O O O Si O Si O O Si O Si O O Si O O O O O Si O O O O O O Si O Si Si O O O Si O O Si O O Hf O O O O O Hf O Hf Hf O O O Hf Hf O Hf Hf O O Hf Hf O O O O O O O O O Hf O O Hf Hf O O O O O O O Hf O O O Hf Hf Hf O Hf Hf O O O Hf O O O Hf O O O Hf O Hf O Hf O O Zr O O O O O O O O O O Sn Zr Zr O O O O Zr Zr O Zr Sn", "tags": "111010101100111010101010011111110101000001110000000000011001110011110001112212122212112122222111111122121221212212112121112111222212211221112122111111111111111111111111", "positions_angstrom": [[2.419, 6.347, 14.134], [8.976, 6.15, 9.326], [10.237, 3.929, 10.783], [5.884, 2.443, 5.474], [4.953, 2.982, 13.411], [0.564, 1.267, 5.388], [7.979, 5.343, 12.166], [8.22, 1.629, 8.274], [2.821, 3.63, 17.543], [3.031, 5.869, 10.194], [4.979, 0.571, 7.239], [3.121, 4.092, 7.656], [3.741, 8.228, 12.47], [0.275, 8.855, 9.759], [1.3, 1.638, 15.281], [8.508, 2.124, 5.234], [10.168, 1.676, 12.086], [9.2, 8.319, 5.851], [1.524, 8.175, 8.977], [8.0, 7.351, 5.245], [5.58, 0.945, 9.819], [5.835, 0.018, 8.492], [7.677, 8.796, 11.08], [1.862, 1.843, 8.751], [3.276, 1.653, 5.605], [4.243, 7.998, 8.956], [8.575, 2.09, 9.79], [2.798, 5.232, 11.651], [9.012, 7.879, 11.647], [1.801, 5.383, 12.946], [8.262, 4.67, 14.682], [1.678, 6.677, 9.65], [7.012, 6.582, 7.522], [7.202, 5.215, 13.589], [3.934, 6.487, 6.143], [2.932, 8.905, 9.303], [9.583, 1.3, 7.47], [5.411, 6.386, 5.449], [4.66, 1.943, 6.423], [0.157, 7.94, 5.202], [6.974, 6.236, 5.92], [5.741, 1.699, 14.021], [3.112, 1.714, 9.817], [9.97, 2.351, 10.619], [1.915, 0.639, 7.659], [9.534, 1.0, 5.867], [1.792, 3.168, 7.788], [2.84, 7.321, 5.284], [8.152, 7.243, 8.482], [7.395, 0.229, 8.086], [2.162, 9.77, 5.398], [4.149, 7.168, 7.585], [7.429, 4.682, 5.602], [3.195, 5.057, 6.368], [1.643, 8.293, 5.781], [7.443, 0.695, 19.826], [4.31, 6.886, 10.133], [9.048, 9.944, 5.6], [7.467, 2.858, 7.516], [0.655, 9.423, 12.308], [3.32, 4.749, 9.101], [4.884, 9.364, 12.64], [4.41, 3.12, 7.512], [1.981, 0.748, 6.014], [4.364, 1.4, 10.825], [0.595, 1.666, 9.692], [5.438, 9.017, 8.778], [4.603, 2.66, 11.814], [7.337, 3.072, 5.908], [9.196, 7.953, 7.454], [1.437, 8.235, 7.378], [10.048, 9.125, 11.165], [8.723, 10.086, 11.015], [0.482, 0.774, 20.193], [2.208, 0.553, 23.37], [0.455, 6.951, 23.795], [5.784, 0.72, 17.934], [2.211, 9.799, 21.786], [3.927, 8.637, 20.101], [5.708, 9.807, 21.783], [9.207, 0.554, 23.368], [5.708, 7.28, 21.984], [9.335, 10.288, 19.749], [5.708, 0.556, 23.367], [7.208, 5.849, 19.731], [4.029, 0.66, 19.803], [5.708, 2.03, 21.977], [5.829, 0.552, 15.58], [7.459, 8.393, 22.266], [7.458, 4.511, 23.74], [5.707, 5.806, 23.371], [0.459, 3.139, 22.268], [3.959, 4.51, 23.743], [0.497, 3.961, 19.88], [7.636, 7.438, 18.611], [1.982, 3.534, 15.479], [7.452, 8.681, 20.223], [4.216, 5.776, 19.284], [1.889, 6.438, 18.45], [5.793, 8.37, 18.273], [0.458, 4.509, 23.74], [9.208, 7.275, 21.974], [3.955, 0.962, 16.281], [7.461, 6.953, 23.793], [10.149, 7.011, 16.273], [7.459, 3.143, 22.266], [2.208, 7.272, 21.98], [5.954, 4.239, 13.371], [3.957, 8.391, 22.27], [9.119, 4.694, 19.64], [7.458, 9.761, 23.741], [0.456, 9.758, 23.737], [7.521, 3.337, 20.12], [2.208, 2.022, 21.979], [9.254, 1.036, 18.062], [7.383, 6.552, 16.774], [3.956, 6.952, 23.798], [4.049, 1.961, 18.23], [9.209, 2.025, 21.979], [2.388, 8.996, 17.903], [3.878, 3.337, 20.044], [2.321, 4.604, 19.253], [3.957, 3.142, 22.268], [5.703, 4.504, 19.699], [7.505, 8.204, 9.605], [2.105, 10.234, 19.732], [2.207, 5.802, 23.372], [5.707, 4.558, 21.785], [3.957, 1.702, 23.794], [3.959, 9.76, 23.744], [2.113, 0.027, 16.41], [7.457, 1.704, 23.792], [9.205, 9.802, 21.784], [7.545, 1.474, 16.225], [5.747, 9.953, 19.655], [9.209, 4.552, 21.782], [0.458, 1.7, 23.798], [0.489, 8.738, 19.918], [0.394, 7.846, 17.895], [0.331, 9.643, 16.688], [9.208, 5.805, 23.366], [4.302, 7.307, 16.373], [0.459, 8.388, 22.266], [2.21, 4.551, 21.787], [5.702, 3.293, 18.105], [6.076, 7.661, 15.613], [6.315, 8.975, 11.874], [4.224, 0.149, 11.881], [1.259, 4.049, 13.601], [7.115, 9.401, 15.995], [8.573, 3.985, 17.817], [5.249, 9.464, 14.241], [2.145, 1.087, 18.128], [1.951, 9.748, 14.451], [6.609, 6.67, 14.024], [3.709, 3.332, 14.382], [1.997, 8.118, 13.353], [7.482, 2.094, 18.227], [8.899, 10.339, 16.42], [0.413, 4.331, 16.262], [0.678, 6.495, 12.366], [8.97, 8.941, 18.128], [9.541, 6.47, 18.83], [3.804, 7.501, 18.307], [9.561, 5.72, 11.156], [9.414, 0.107, 14.473], [0.448, 0.709, 13.609], [9.173, 5.271, 16.297]]}, "structure_after_r2SCAN": {"cell_angstrom": [10.5, 10.5, 29.0], "elements": "O O O O Si O O Si O Si O Si O O O O O Si Si O O Si Si Si O Si O O O Si O O O Si Si O O O Si O Si O O Si O Si O O Si O O O O O Si O O O O O O Si O Si Si O O O Si O O Si O O Hf O O O O O Hf O Hf Hf O O O Hf Hf O Hf Hf O O Hf Hf O O O O O O O O O Hf O O Hf Hf O O O O O O O Hf O O O Hf Hf Hf O Hf Hf O O O Hf O O O Hf O O O Hf O Hf O Hf O O Zr O O O O O O O O O O Sn Zr Zr O O O O Zr Zr O Zr Sn", "tags": "111010101100111010101010011111110101000001110000000000011001110011110001112212122212112122222111111122121221212212112121112111222212211221112122111111111111111111111111", "positions_angstrom": [[2.424, 6.398, 14.084], [9.025, 6.162, 9.286], [10.278, 3.971, 10.704], [5.884, 2.443, 5.474], [4.897, 3.075, 13.306], [0.564, 1.267, 5.388], [7.936, 5.381, 12.008], [8.22, 1.629, 8.274], [2.786, 3.695, 17.377], [3.054, 5.877, 10.179], [4.979, 0.571, 7.239], [3.121, 4.092, 7.656], [3.709, 8.251, 12.364], [0.255, 8.841, 9.708], [1.228, 1.679, 15.17], [8.508, 2.124, 5.234], [10.107, 1.748, 12.041], [9.2, 8.319, 5.851], [1.534, 8.179, 8.969], [8.0, 7.351, 5.245], [5.589, 0.958, 9.806], [5.835, 0.018, 8.492], [7.665, 8.811, 11.058], [1.862, 1.843, 8.751], [3.276, 1.653, 5.605], [4.25, 7.999, 8.951], [8.562, 2.128, 9.776], [2.813, 5.243, 11.632], [9.005, 7.911, 11.636], [1.81, 5.428, 12.907], [8.226, 4.729, 14.509], [1.701, 6.684, 9.639], [7.012, 6.582, 7.522], [7.158, 5.287, 13.432], [3.934, 6.487, 6.143], [2.941, 8.908, 9.302], [9.583, 1.3, 7.47], [5.411, 6.386, 5.449], [4.66, 1.943, 6.423], [0.157, 7.94, 5.202], [6.974, 6.236, 5.92], [5.678, 1.79, 13.91], [3.111, 1.717, 9.789], [9.964, 2.399, 10.571], [1.915, 0.639, 7.659], [9.534, 1.0, 5.867], [1.792, 3.168, 7.788], [2.84, 7.321, 5.284], [8.152, 7.243, 8.482], [7.395, 0.229, 8.086], [2.162, 9.77, 5.398], [4.149, 7.168, 7.585], [7.429, 4.682, 5.602], [3.195, 5.057, 6.368], [1.643, 8.293, 5.781], [7.404, 0.767, 19.623], [4.34, 6.88, 10.117], [9.048, 9.944, 5.6], [7.467, 2.858, 7.516], [0.661, 9.474, 12.204], [3.327, 4.746, 9.097], [4.842, 9.388, 12.556], [4.41, 3.12, 7.512], [1.981, 0.748, 6.014], [4.364, 1.429, 10.781], [0.589, 1.662, 9.683], [5.439, 9.02, 8.774], [4.561, 2.72, 11.725], [7.337, 3.072, 5.908], [9.196, 7.953, 7.454], [1.437, 8.235, 7.378], [10.028, 9.152, 11.101], [8.701, 10.102, 10.935], [0.448, 0.825, 19.991], [2.177, 0.62, 23.157], [0.424, 7.018, 23.581], [5.753, 0.78, 17.724], [2.18, 9.867, 21.573], [3.913, 8.691, 19.897], [5.678, 9.874, 21.569], [9.176, 0.621, 23.155], [5.677, 7.347, 21.77], [9.3, 10.351, 19.541], [5.677, 0.624, 23.154], [7.173, 5.909, 19.513], [4.01, 0.719, 19.61], [5.677, 2.097, 21.764], [5.8, 0.621, 15.442], [7.428, 8.461, 22.053], [7.428, 4.578, 23.526], [5.677, 5.873, 23.158], [0.428, 3.206, 22.055], [3.928, 4.578, 23.53], [0.462, 4.037, 19.689], [7.606, 7.504, 18.413], [1.917, 3.563, 15.378], [7.426, 8.75, 20.01], [4.184, 5.828, 19.094], [1.861, 6.497, 18.263], [5.768, 8.437, 18.052], [0.427, 4.576, 23.526], [9.178, 7.342, 21.76], [3.912, 1.054, 16.102], [7.43, 7.021, 23.58], [10.138, 7.069, 16.062], [7.428, 3.21, 22.052], [2.177, 7.339, 21.767], [5.892, 4.333, 13.253], [3.926, 8.459, 22.057], [9.085, 4.76, 19.433], [7.427, 9.828, 23.528], [0.426, 9.826, 23.524], [7.49, 3.399, 19.909], [2.177, 2.089, 21.766], [9.229, 1.101, 17.868], [7.37, 6.615, 16.575], [3.925, 7.019, 23.585], [4.017, 2.031, 18.053], [9.178, 2.092, 21.766], [2.378, 9.059, 17.713], [3.852, 3.392, 19.844], [2.291, 4.676, 19.076], [3.926, 3.21, 22.055], [5.675, 4.563, 19.493], [7.48, 8.17, 9.608], [2.075, 10.296, 19.537], [2.177, 5.87, 23.159], [5.676, 4.625, 21.571], [3.926, 1.769, 23.581], [3.928, 9.828, 23.53], [2.095, 0.089, 16.256], [7.426, 1.771, 23.579], [9.175, 9.87, 21.57], [7.529, 1.53, 16.03], [5.72, 10.016, 19.443], [9.178, 4.619, 21.569], [0.427, 1.768, 23.584], [0.461, 8.798, 19.705], [0.373, 7.902, 17.695], [0.313, 9.698, 16.517], [9.177, 5.872, 23.152], [4.279, 7.329, 16.2], [0.428, 8.456, 22.052], [2.179, 4.618, 21.574], [5.669, 3.356, 17.901], [6.047, 7.73, 15.443], [6.291, 9.023, 11.822], [4.191, 0.191, 11.838], [1.177, 4.117, 13.519], [7.101, 9.463, 15.812], [8.528, 4.049, 17.62], [5.179, 9.507, 14.155], [2.116, 1.16, 17.959], [1.979, 9.791, 14.321], [6.598, 6.76, 13.843], [3.636, 3.433, 14.248], [1.973, 8.142, 13.257], [7.458, 2.156, 18.026], [8.88, 10.389, 16.227], [0.354, 4.382, 16.148], [0.708, 6.566, 12.307], [8.944, 8.997, 17.925], [9.512, 6.535, 18.625], [3.772, 7.549, 18.118], [9.586, 5.75, 11.109], [9.395, 0.075, 14.285], [0.438, 0.741, 13.488], [9.136, 5.348, 16.114]]}, "run_times": ["melt and quench of 2 cells with the learned potential PET-MAD, 64 runs (168 atoms): 4,384 to 7,392 s each on 4 vCPUs (AMD EPYC).", "r²SCAN relaxation, 128 runs (168 atoms): 112 to 1,447 s each on 16 vCPUs (AMD EPYC, Intel Xeon).", "HSE06 single point, 4 runs (168 atoms): 461 to 690 s each on 16 vCPUs (AMD EPYC, Intel Xeon)."]}